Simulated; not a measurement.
{"formula": "Ge2SiO6", "space_group": "C2/c", "property": "infrared spectrum", "method": {"name": "r²SCAN, from the harmonic vibrations at Γ and the Born charges", "program": "dft", "known_error": "In our tests of r²SCAN on 200 measured infrared and Raman lines of 41 crystals, half of the frequencies were within 1.6% and nine in ten within 7%, soft ones worst, but no intensity was compared with a measurement."}, "notes": ["By symmetry, the optical modes are 13Ag + 14Bg, seen in Raman spectra alone; and 12Au + 12Bu, seen in infrared spectra alone.", "Only a few kinds of bond are examined in naming a mode's motion, so it may also stretch others.", "The lines are at their harmonic, transverse frequencies. Stability away from Γ wasn't calculated. Intensities are areas, averaged over directions and for a mole of the formula as it's written. A relative one has the largest as 100, and is null where symmetry forbids the line. Brackets give the direction of the field that is absorbed. Only the main shares of the kinetic energy are given.", "The remaining notes are on the crystal's structure and ground state.", "The crystal's structure is within 0.1 Å of space group Ibam.", "The gap in r²SCAN is typically 20 to 30% too narrow, by our tests."], "caution": "Some of these results are doubtful; see the notes after them.", "structure": {"cell": {"a": 10.689, "b": 11.198, "c": 5.162, "beta": 118.77}, "sites": [["Ge", "8f", 0.2495, 0.0839, 0.378], ["Si", "4e", 0, 0.2509, 0.25], ["O", "8f", 0.0983, 0.3329, 0.537], ["O", "8f", 0.0989, 0.169, 0.1604], ["O", "8f", 0.2485, 0.0496, 0.7076]], "relaxed_in": "r²SCAN", "starting_structure": "a calculated one from the Alexandria database"}, "values": {"infrared_active_lines": 24, "strongest_line_cm-1": 955, "its_intensity_km_per_mol": 1682, "total_intensity_km_per_mol": 5894, "highest_polar_longitudinal_frequency_cm-1": 1094, "lines": [{"frequency_cm-1": 19, "symmetry": "Bg", "relative_intensity": null, "raman_active": true, "kinetic_energy": "O 84%"}, {"frequency_cm-1": 21, "symmetry": "Ag", "relative_intensity": null, "raman_active": true, "kinetic_energy": "O 60%, Ge 29%"}, {"frequency_cm-1": 90, "symmetry": "Bg", "relative_intensity": null, "raman_active": true, "kinetic_energy": "O 68%, Si 19%"}, {"frequency_cm-1": 91, "symmetry": "Bg", "relative_intensity": null, "raman_active": true, "kinetic_energy": "Ge 57%, O 38%"}, {"frequency_cm-1": 92, "symmetry": "Ag", "relative_intensity": null, "raman_active": true, "kinetic_energy": "Ge 75%, O 25%"}, {"frequency_cm-1": 114, "symmetry": "Bu (⊥ b)", "relative_intensity": 0, "raman_active": false, "kinetic_energy": "O 94%"}, {"frequency_cm-1": 122, "symmetry": "Ag", "relative_intensity": null, "raman_active": true, "kinetic_energy": "O 66%, Ge 32%"}, {"frequency_cm-1": 166, "symmetry": "Bu (⊥ b)", "relative_intensity": 0, "raman_active": false, "kinetic_energy": "O 51%, Ge 26%, Si 23%"}, {"frequency_cm-1": 187, "symmetry": "Au (∥ b)", "relative_intensity": 0, "raman_active": false, "kinetic_energy": "O 87%"}, {"frequency_cm-1": 218, "symmetry": "Au (∥ b)", "relative_intensity": 7, "raman_active": false, "kinetic_energy": "O 64%, Ge 29%"}, {"frequency_cm-1": 220, "symmetry": "Bu (⊥ b)", "relative_intensity": 2, "raman_active": false, "kinetic_energy": "O 83%"}, {"frequency_cm-1": 222, "symmetry": "Bg", "relative_intensity": null, "raman_active": true, "kinetic_energy": "O 73%, Ge 16%"}, {"frequency_cm-1": 230, "symmetry": "Bg", "relative_intensity": null, "raman_active": true, "kinetic_energy": "O 74%, Si 15%"}, {"frequency_cm-1": 244, "symmetry": "Au (∥ b)", "relative_intensity": 0, "raman_active": false, "kinetic_energy": "Ge 54%, O 46%"}, {"frequency_cm-1": 253, "symmetry": "Ag", "relative_intensity": null, "raman_active": true, "kinetic_energy": "Ge 63%, O 37%"}, {"frequency_cm-1": 253, "symmetry": "Bg", "relative_intensity": null, "raman_active": true, "kinetic_energy": "Ge 58%, O 42%"}, {"frequency_cm-1": 279, "symmetry": "Bu (⊥ b)", "relative_intensity": 5, "raman_active": false, "kinetic_energy": "Ge 57%, O 42%"}, {"frequency_cm-1": 282, "symmetry": "Ag", "relative_intensity": null, "raman_active": true, "kinetic_energy": "O 70%, Si 19%"}, {"frequency_cm-1": 284, "symmetry": "Bu (⊥ b)", "relative_intensity": 19, "raman_active": false, "kinetic_energy": "O 84%"}, {"frequency_cm-1": 294, "symmetry": "Au (∥ b)", "relative_intensity": 0, "raman_active": false, "kinetic_energy": "Ge 55%, O 44%"}, {"frequency_cm-1": 305, "symmetry": "Bg", "relative_intensity": null, "raman_active": true, "kinetic_energy": "Ge 58%, O 38%"}, {"frequency_cm-1": 311, "symmetry": "Au (∥ b)", "relative_intensity": 0, "raman_active": false, "kinetic_energy": "O 90%"}, {"frequency_cm-1": 371, "symmetry": "Ag", "relative_intensity": null, "raman_active": true, "kinetic_energy": "O 94%"}, {"frequency_cm-1": 413, "symmetry": "Ag", "relative_intensity": null, "raman_active": true, "kinetic_energy": "O 92%"}, {"frequency_cm-1": 417, "symmetry": "Au (∥ b)", "relative_intensity": 18, "raman_active": false, "kinetic_energy": "O 78%, Si 18%"}, {"frequency_cm-1": 438, "symmetry": "Bu (⊥ b)", "relative_intensity": 7, "raman_active": false, "kinetic_energy": "O 77%, Si 23%"}, {"frequency_cm-1": 440, "symmetry": "Ag", "relative_intensity": null, "raman_active": true, "kinetic_energy": "O 79%, Ge 21%"}, {"frequency_cm-1": 444, "symmetry": "Bu (⊥ b)", "relative_intensity": 2, "raman_active": false, "kinetic_energy": "O 70%, Ge 26%"}, {"frequency_cm-1": 462, "symmetry": "Bg", "relative_intensity": null, "raman_active": true, "kinetic_energy": "O 79%, Si 20%"}, {"frequency_cm-1": 542, "symmetry": "Au (∥ b)", "relative_intensity": 0, "raman_active": false, "kinetic_energy": "O 84%, Ge 16%"}, {"frequency_cm-1": 543, "symmetry": "Ag", "relative_intensity": null, "raman_active": true, "kinetic_energy": "O 79%, Ge 21%"}, {"frequency_cm-1": 550, "symmetry": "Au (∥ b)", "relative_intensity": 6, "raman_active": false, "kinetic_energy": "O 63%, Ge 36%"}, {"frequency_cm-1": 559, "symmetry": "Bg", "relative_intensity": null, "raman_active": true, "kinetic_energy": "O 67%, Ge 32%"}, {"frequency_cm-1": 614, "symmetry": "Au (∥ b)", "relative_intensity": 0, "raman_active": false, "kinetic_energy": "O 49%, Si 37%"}, {"frequency_cm-1": 615, "symmetry": "Bg", "relative_intensity": null, "raman_active": true, "kinetic_energy": "O 47%, Si 34%, Ge 19%"}, {"frequency_cm-1": 641, "symmetry": "Bu (⊥ b)", "relative_intensity": 6, "raman_active": false, "kinetic_energy": "O 40%, Si 32%, Ge 28%", "motion": "stretches Ge–O"}, {"frequency_cm-1": 668, "symmetry": "Ag", "relative_intensity": null, "raman_active": true, "kinetic_energy": "O 40%, Si 33%, Ge 27%", "motion": "stretches Ge–O"}, {"frequency_cm-1": 691, "symmetry": "Bu (⊥ b)", "relative_intensity": 26, "raman_active": false, "kinetic_energy": "O 53%, Si 35%"}, {"frequency_cm-1": 707, "symmetry": "Bg", "relative_intensity": null, "raman_active": true, "kinetic_energy": "O 50%, Si 36%"}, {"frequency_cm-1": 879, "symmetry": "Ag", "relative_intensity": null, "raman_active": true, "kinetic_energy": "O 90%", "motion": "stretches Ge–O"}, {"frequency_cm-1": 879, "symmetry": "Bu (⊥ b)", "relative_intensity": 46, "raman_active": false, "kinetic_energy": "O 90%", "motion": "stretches Ge–O"}, {"frequency_cm-1": 908, "symmetry": "Bg", "relative_intensity": null, "raman_active": true, "kinetic_energy": "O 88%", "motion": "stretches Ge–O"}, {"frequency_cm-1": 910, "symmetry": "Au (∥ b)", "relative_intensity": 71, "raman_active": false, "kinetic_energy": "O 88%", "motion": "stretches Ge–O"}, {"frequency_cm-1": 951, "symmetry": "Ag", "relative_intensity": null, "raman_active": true, "kinetic_energy": "O 72%, Si 27%", "motion": "stretches Si–O"}, {"frequency_cm-1": 955, "symmetry": "Bu (⊥ b)", "relative_intensity": 100, "raman_active": false, "kinetic_energy": "O 69%, Si 30%", "motion": "stretches Si–O"}, {"frequency_cm-1": 970, "symmetry": "Bg", "relative_intensity": null, "raman_active": true, "kinetic_energy": "O 76%, Si 22%", "motion": "stretches Si–O"}, {"frequency_cm-1": 1011, "symmetry": "Ag", "relative_intensity": null, "raman_active": true, "kinetic_energy": "O 97%", "motion": "stretches Ge–O and Si–O"}, {"frequency_cm-1": 1013, "symmetry": "Au (∥ b)", "relative_intensity": 0, "raman_active": false, "kinetic_energy": "O 93%", "motion": "stretches Ge–O and Si–O"}, {"frequency_cm-1": 1034, "symmetry": "Au (∥ b)", "relative_intensity": 23, "raman_active": false, "kinetic_energy": "O 79%, Si 21%", "motion": "stretches Si–O and Ge–O"}, {"frequency_cm-1": 1046, "symmetry": "Bg", "relative_intensity": null, "raman_active": true, "kinetic_energy": "O 76%, Si 24%", "motion": "stretches Si–O and Ge–O"}, {"frequency_cm-1": 1060, "symmetry": "Bu (⊥ b)", "relative_intensity": 11, "raman_active": false, "kinetic_energy": "O 76%, Si 22%", "motion": "stretches Si–O"}]}, "ground_state": {"method": "r²SCAN", "program": "dft", "energy_above_hull_meV_per_atom": 76, "magnetic_order": "none"}, "notes_on_the_results": {"notes": ["The Born charges, as means over directions and each element's atoms, are 3.32 for Ge, 3.30 for Si and −1.66 for O. A line's dipole needn't follow from the mean Born charges, since their principal values run from 2.28 to 4.04 for Si and from −2.89 to −0.97 for O.", "The lowest vibration at Γ, at 19 cm⁻¹, is too near zero to tell whether the crystal would distort."]}, "run_times": {"this_property": ["r²SCAN DFPT Γ-point phonons, permittivity and Born charges with their ground state (18 atoms, 45 k-points, further k-points of its own for the field's response): 25 s on 16 vCPUs (AMD EPYC)."]}}